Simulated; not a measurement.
{"formula": "Na2Mg2RuH8", "space_group": "Pbam", "property": "elastic stiffness", "method": {"name": "r²SCAN, from the stresses under strains of about 1% with the atoms relaxed, at 0 K", "program": "dft", "known_error": "In our tests of r²SCAN on semiconductors and insulators without moments, the bulk modulus was typically 6% from the measured one (167 crystals), and the shear modulus 4%, mostly too high (57)."}, "notes": ["The constants are the independent ones, in Voigt's notation, with x along a and y in the plane of a and b.", "The first three moduli are a polycrystal's, as Hill's means of Reuss's and Voigt's bounds, and they give the sound speeds and the Debye temperature. The hydrostatic bulk modulus is a single crystal's, in the limit of zero pressure. The minimum conductivity is Cahill's estimate of what vibrations alone would carry in the same solid fully disordered, at high temperature, and isn't the crystal's.", "An elastically stable crystal can still have unstable vibrations.", "The remaining notes are on the crystal's structure and ground state.", "The gap in r²SCAN is typically 20 to 30% too narrow, by our tests."], "values": {"bulk_modulus_GPa": 44.1, "shear_modulus_GPa": 31.3, "young_modulus_GPa": 76.0, "poisson_ratio": 0.21, "elastically_stable": true, "elastic_constants_GPa": {"C11": 73.3, "C12": 22.6, "C13": 15.0, "C22": 80.9, "C23": 26.8, "C33": 122, "C44": 41.1, "C55": 24.8, "C66": 25.4}, "density_g_per_cm3": 2.49, "hydrostatic_bulk_modulus_GPa": 43.2, "bulk_modulus_bounds_GPa": [43.2, 45.0], "shear_modulus_bounds_GPa": [30.3, 32.4], "universal_anisotropy_index": 0.39, "bulk_over_shear_modulus": 1.41, "young_moduli_along_x_y_z_GPa": [66.5, 69.8, 112], "linear_compressibilities_along_x_y_z_per_TPa": [10.2, 7.78, 5.24], "longitudinal_sound_speed_km_per_s": 5.87, "transverse_sound_speed_km_per_s": 3.54, "mean_sound_speed_km_per_s": 3.92, "debye_temperature_K": 534, "minimum_lattice_thermal_conductivity_W_per_m_K": 1.5}, "structure": {"cell": {"a": 5.337, "b": 11.005, "c": 4.619}, "sites": [["Na", "4g", 0.0016, 0.3595, 0], ["Mg", "4h", 0.041, 0.868, 0.5], ["Ru", "2a", 0, 0, 0], ["H", "4g", 0.0394, 0.847, 0], ["H", "4h", 0.1434, 0.2808, 0.5], ["H", "8i", 0.2264, 0.0137, 0.2528]], "relaxed_in": "r²SCAN", "starting_structure": "a calculated one from the Materials Cloud three-dimensional crystals database, as copied in the data set Massive Atomic Diversity"}, "ground_state": {"method": "r²SCAN", "program": "dft", "energy_above_hull_meV_per_atom": 0, "magnetic_order": "none"}, "run_times": {"this_property": ["r²SCAN relaxation in a fixed cell for the elastic constants, 7 runs (26 atoms, 64 k-points): from 7 s (1 step) to 34 s (5 steps) on 16 vCPUs (AMD EPYC), summing to 1.9 min."]}}